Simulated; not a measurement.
{"formula": "MgRu5Al6", "space_group": "Immm", "property": "Mössbauer parameters", "of": {"nucleus": "99Ru"}, "method": {"name": "r²SCAN", "program": "dft", "known_error": "In our tests its isomer shifts missed 11 measured ones by 0.06 mm/s on average, of a range of 1.9."}, "notes": ["The parameters are for atoms at rest. Velocities are for the γ ray of 89.4 keV. The coupling is eQVzz, for the excited level's tabulated quadrupole moment Q of +231 mb (Stone, IAEA, INDC(NDS)-0833, 2021). A site's number counts its element's sites in the structure's order.", "The isomer shift is against Ru metal, from the density at the nucleus by a straight line that is fitted to the measured shifts of 11 sites. Four of those are complex ions, which we calculated in salts of our own choice. We haven't compared this nucleus's calculated couplings with measured ones."], "values": {"sites": {"Ru1": {"isomer_shift_mm_per_s": -0.34, "quadrupole_coupling_mm_per_s": 0.63, "Vzz_1e21_V_per_m2": 8.2, "asymmetry": 0.11, "Vzz_axis": "along b"}, "Ru2": {"isomer_shift_mm_per_s": -0.46, "quadrupole_coupling_mm_per_s": -0.08, "Vzz_1e21_V_per_m2": -1.04, "asymmetry": 0.56, "Vzz_axis": "along c"}, "Ru3": {"isomer_shift_mm_per_s": -0.51, "quadrupole_coupling_mm_per_s": 0.15, "Vzz_1e21_V_per_m2": 2.0, "asymmetry": 0.14, "Vzz_axis": "along c"}}, "mean_isomer_shift_mm_per_s": -0.46}, "structure": {"cell": {"a": 4.25, "b": 6.166, "c": 12.561}, "sites": [["Mg", "2a", 0, 0, 0], ["Ru", "2d", 0.5, 0, 0.5], ["Ru", "4i", 0, 0, 0.3296], ["Ru", "4j", 0.5, 0, 0.1496], ["Al", "4h", 0, 0.2162, 0.5], ["Al", "8l", 0, 0.2685, 0.1763]], "relaxed_in": "r²SCAN", "starting_structure": "a guess, made by putting other elements into another crystal's structure, and relaxing or resizing it with learned potentials"}, "ground_state": {"method": "r²SCAN", "program": "dft", "energy_above_hull_meV_per_atom": 0, "magnetic_order": "none"}, "notes_on_the_results": {"notes": ["At Ru3, a coarser mesh of k-points changes the quadrupole coupling by 0.01 mm/s.", "By Löwdin's projections, Ru1's d orbitals hold 7.77 electrons, and dxy + dx²−y² − (dxz + dyz)/2 − dz² is −0.28, with z along the axis of Vzz; Ru2's d orbitals hold 7.69 electrons, and dxy + dx²−y² − (dxz + dyz)/2 − dz² is 0.00, with z along the axis of Vzz; Ru3's d orbitals hold 7.73 electrons, and dxy + dx²−y² − (dxz + dyz)/2 − dz² is −0.02, with z along the axis of Vzz. These counts move charge from anions to cations, so they compare only between sites with like neighbours, and to about 0.03 electron. A positive imbalance makes Vzz more positive, but uneven p orbitals, which aren't counted, often outweigh it."]}, "run_times": {"this_property": ["r²SCAN single point with electric field gradients (12 atoms, 1,125 k-points): 11 s on 16 vCPUs (AMD EPYC).", "r²SCAN single point with electric field gradients (12 atoms, 540 k-points): 20 s on 4 vCPUs (AMD EPYC).", "r²SCAN single point (12 atoms, 540 k-points): 25 s on 4 vCPUs (AMD EPYC).", "Together these used 5.9 vCPU-minutes."]}}